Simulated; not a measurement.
{"formula": "SrPdTeO6", "space_group": "P312", "property": "piezoelectric response", "method": {"name": "r²SCAN, from the Berry phases and stresses of strained cells, the Born charges and the vibrations at Γ, at 0 K", "program": "dft", "known_error": "In our tests of r²SCAN on three crystals like wurtzite, d₃₃ was 2 to 20% from the measured one, and a soft crystal's coefficients, or those whose electrons' and atoms' parts largely cancel, can be much further off."}, "notes": ["The coefficients are the independent ones of one domain, in Voigt's notation, with x along a and y in the plane of a and b. e is for a held strain, and d for a free crystal. Both change sign in the inverted crystal.", "The values leave out spin–orbit coupling.", "The remaining notes are on the crystal's structure and ground state.", "In our tests on compounds of Rh, Ir, Pd, Pt or Au with oxygen or a halogen, the gap in r²SCAN was typically 30 to 50% narrower than HSE06's, which may itself be too wide."], "structure": {"cell": {"a": 5.193, "c": 5.425}, "sites": [["Sr", "1a", 0, 0, 0], ["Pd", "1d", "1/3", "2/3", 0.5], ["Te", "1f", "2/3", "1/3", 0.5], ["O", "6l", 0.3756, 0.0094, 0.7004]], "relaxed_in": "r²SCAN", "starting_structure": "a calculated one, made by putting other elements into a structure from the Materials Project or the Crystallography Open Database and relaxing it with the learned potential PET-OMat"}, "values": {"largest_longitudinal_e_C_per_m2": 0.3, "largest_longitudinal_d_pC_per_N": 2.9, "largest_shear_d_pC_per_N": 6.1, "size_of_hydrostatic_d_pC_per_N": 0.0, "largest_longitudinal_g_mV_m_per_N": 29.8, "largest_thickness_coupling_k2_percent": 0.4, "largest_shear_thickness_coupling_k2_percent": 1.7, "largest_clamped_film_e31f_C_per_m2": 0.45, "largest_harvesting_figure_GPa": 2.1, "e_C_per_m2": {"e14": -0.02, "e22": -0.3}, "d_pC_per_N": {"d14": -2.4, "d22": -2.9}, "elastic_constants_GPa": {"C11": 221, "C12": 107, "C13": 61.9, "C33": 117, "C44": 44.0, "C15": -14.2}}, "ground_state": {"method": "r²SCAN", "program": "dft", "energy_above_hull_meV_per_atom": 0, "magnetic_order": "none"}, "notes_on_the_results": {"notes": ["The longitudinal e is largest in size along the lattice's [1 −1 0], at −0.30 C/m². Of that, +0.13 comes from the electrons with the atoms held, and −0.43 from the atoms' shifts, to which the vibration at 501 cm⁻¹ (83% O and 16% Pd, by kinetic energy) gives −0.28.", "A plate's most nearly longitudinal thickness vibration has a coupling k² of up to 0.4%, with the plate's normal along the lattice's [1 −1 0]. Along it, the static permittivity with the cell held is 10.9, and the stiffness against stretching is 221 GPa. A shear thickness vibration's k² is up to 1.7%, with the normal along (x, y, z) = (−0.97, 0.00, 0.23). Its motion is along (x, y, z) = (0.00, 1.00, 0.00), with an e of 0.29 C/m² in size and a stiffness at zero field of 50.0 GPa. The static permittivity along that normal is 10.7.", "In a film that its substrate holds in the plane, the transverse coefficient e₃₁,f, which is the charge on its faces for a stretch in the plane, is up to 0.45 C/m² in size, with the film's normal along the lattice's [1 −1 0]. With that normal, e₃₁,f is +0.45 C/m² for a stretch along (x, y, z) = (0.50, 0.86, −0.12), against +0.08 for one across that. Of the +0.45, −0.26 comes from the electrons with the atoms held, and +0.71 from the atoms' shifts, to which the vibration at 501 cm⁻¹ (83% O and 16% Pd, by kinetic energy) gives +0.47. The harvesting figure e₃₁,f²/ε is up to 2.1 GPa, with the normal along the lattice's [1 −1 0], where the film's relative permittivity is 11.0.", "In size, the largest longitudinal d is 2.9 pC/N, along the lattice's [1 −1 0]. The largest voltage coefficient g of a plate with electrodes on its faces, which is d over the free crystal's permittivity, both along its normal, is 29.8 mV m/N, along the lattice's [1 −1 0]. The largest shear coefficient of any cut is 6.1 pC/N in size, with the field along (x, y, z) = (−0.98, 0.00, 0.20), and the shear in a plane that contains the field. The crystal isn't polar, so an equal pressure on all sides gives no polarisation."]}, "run_times": {"this_property": ["r²SCAN DFPT Γ-point phonons, permittivity and Born charges with their ground state (9 atoms, 150 k-points, further k-points of its own for the field's response): 21 s on 16 vCPUs (AMD EPYC).", "r²SCAN single point with Berry-phase polarisation, 5 runs (9 atoms, 5×5×5 k-mesh): 9 to 13 s each on 4 vCPUs (AMD EPYC), summing to 54 s.", "Together these used 9.2 vCPU-minutes."]}}